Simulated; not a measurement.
{"series": "The Al vacancy on Ni3Al (L12)", "what_changes": "the face", "about": "These values are gathered from the members' own records, and the series may have further members that aren't given here. A pair of members is compared in the methods that have both. The methods disagree on it if two put it in opposite orders, each by more than any stated margin, and it's otherwise too close to tell if one is within that margin. Signs are counted likewise. A percentage is null where the mean size is within the margin. Agreement between methods doesn't show that they're right.", "quantities": [{"quantity": "its migration barrier in the easiest direction, in eV", "methods_and_checks": ["Plane-wave DFT, on the structures of each member's meta-GGA, which began from a learned potential's search. PBEsol and RPBE are single points. A migration barrier is the highest saddle of the lowest route found on which the defect advances without end, over the lowest form that has the same atoms, which needn't lie on that route. The faces are bare and relaxed, and are ideal cuts unless a note says otherwise. A plane's energy here is the mean of an ideal cut's two sides, so a single face of another plane can be lower. This method missed its lab check. The main method differed from 11 measured barriers of a metal's own adatom, on faces of Al, Cu, Ir, Rh and W, by 22% on average (9 too high), and gave no value for 1 more. Our limit for passing is 20%. Vacancies, formation energies and compounds' faces are unchecked."], "members": [{"member": "(100)"}, {"member": "(110)"}, {"member": "(210)"}, {"member": "(211)"}]}, {"quantity": "its activation energy in the easiest direction, with its effective formation from the bulk at the exact composition, in eV", "methods_and_checks": ["Plane-wave DFT, on the structures of each member's meta-GGA, which began from a learned potential's search. PBEsol and RPBE are single points. A migration barrier is the highest saddle of the lowest route found on which the defect advances without end, over the lowest form that has the same atoms, which needn't lie on that route. The faces are bare and relaxed, and are ideal cuts unless a note says otherwise. A plane's energy here is the mean of an ideal cut's two sides, so a single face of another plane can be lower. This method missed its lab check. The main method differed from 11 measured barriers of a metal's own adatom, on faces of Al, Cu, Ir, Rh and W, by 22% on average (9 too high), and gave no value for 1 more. Our limit for passing is 20%. Vacancies, formation energies and compounds' faces are unchecked."], "members": [{"member": "(100)"}, {"member": "(110)"}, {"member": "(210)"}, {"member": "(211)"}]}]}